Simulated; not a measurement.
{"formula": "MnGe2F6", "space_group": "P2_1/c", "property": "lattice thermal conductivity", "of": {"temperature_K": 600}, "method": {"name": "the phonons' Boltzmann equation with three-phonon, four-phonon and isotope scattering but none by spins, and wave-like tunnelling between branches, on forces from r²SCAN+U", "program": "The DFT code, phono3py 4.13 and FourPhonon 1.3, with our own scripts for the force constants", "known_error": "In our tests near 300 K, some in PBEsol, crystals that were too anharmonic for this method or had imaginary modes came out at 0.3 to 4 times the measured value."}, "notes": ["The crystal is taken as perfectly ordered, and any mixing of its elements on one kind of site, as in a solid solution, would usually lower the conductivity, and greatly if their masses differ widely.", "The forces are those of the antiferromagnetic state that was calculated, at 0 K. Heat that the spins carry is left out, and so is their scattering of phonons. That scattering would lower the lattice's part, above all where the spins are disordered. In our test at 300 K, MnF₂, MnO and MnTe, and NiO and Fe₂O₃ with a U, came out at 0.7 to 1.4 times their measured conductivities, but Cr₂O₃ at 3.4 times.", "An element's sites are numbered in the order in which the structure lists them.", "Wavevectors q are in the reciprocal axes of the conventional cell.", "The remaining notes are on the crystal's structure and ground state.", "In our tests on five chlorides and bromides, the gap in r²SCAN with a U was up to 1.5 eV too narrow. We have tested no fluoride, whose gap may be several eV too narrow.", "r²SCAN+U can choose the wrong magnetic order, or give one to a crystal that really has none."], "caution": "Some of these results are doubtful; see the notes after them.", "values": {"conductivity_W_per_m_K": null}, "structure": {"cell": {"a": 5.07, "b": 5.927, "c": 10.871, "beta": 114.17}, "sites": [["Mn", "2a", 0, 0, 0], ["Ge", "4e", 0.3469, 0.1218, 0.3456], ["F", "4e", 0.2415, 0.2132, 0.1667], ["F", "4e", 0.2378, 0.096, 0.887], ["F", "4e", 0.2825, 0.7626, 0.6087]], "relaxed_in": "r²SCAN+U (U = 1.7 eV on Mn)", "starting_structure": "a guess, made by putting other elements into another crystal's structure, and relaxing or resizing it with learned potentials"}, "ground_state": {"method": "r²SCAN+U", "program": "dft", "energy_above_hull_meV_per_atom": 44, "magnetic_order": "antiferromagnetic"}, "notes_on_the_results": {"notes": ["The conductivity isn't settled, since in displacements as large as thermal motion's at 600 K the cubic forces are 32.3% of the harmonic ones, and we trust force constants of the lattice at rest only up to 30%. The fitted force constants give no imaginary phonon.", "Its phonons' widths are on average 17.7% of their frequencies, counting none as over 100%, where we trust this perturbation theory only up to 8%. Without four-phonon scattering, whose calculated rates are unsure once they are so high, the mean width would be 10.1%. The solution itself came to 0.82 W/(m K), as a mean over directions. That and the figures below may be far off, and count as no values. In our tests, crystals that were too anharmonic mostly came out at 0.4 to 0.9 times their measured conductivities, but CuI at 4 times. The force constants were fitted to the forces in 78 randomly displaced supercells, with Born charges found by perturbation theory with PBEsol+U, on the crystal as relaxed in that, with a U of 3.9 eV on Mn.", "By direction, the solution came to 0.80 W/(m K) along a, 0.60 along b and 0.97 along c, and its principal values are 0.60, 0.78 and 1.07. The lowest lies along b.", "The heat capacity is 2.41 MJ/(m³ K). In displacements as large as classical thermal motion's, the cubic forces are 32% of the harmonic ones. The strongest bonds set that figure, which says little of a loosely held atom. Over all the modes, most of which carry little heat, the phonons' widths are on average 17.7% of their frequencies, and would be 10.1% without four-phonon scattering. Four-phonon collisions make 37% of the scattering of those that carry the heat.", "Half of the heat is carried by phonons below 35 cm⁻¹, and nine tenths below 289, in a spectrum that reaches 573 and whose widest gap runs from 375 to 409. Half is carried by free paths of over 2.1 nm, in modes that hold 1.1% of the heat capacity. Half is carried by phonons that are faster than 1.7 km/s, and half by those that live longer than 1.3 ps. These medians follow whichever modes still carry the heat, so more scattering can raise them.", "By frequency, in steps of 50 cm⁻¹ from zero, the shares of the heat are 62, 12, 6, 6, 2, 2, 3, 0 and 1%, with 5% above 450. By branch, counted from the lowest at each wavevector, the first 6 carry 20, 15, 23, 3, 3 and 2%, and the other 48 together 34%.", "These are the 8 modes with the largest shares of the heat on this mesh of 405 wavevectors, each with its number of equivalent wavevectors, its frequency, speed and lifetime, and their joint share: branch 3 at q = (0, 0, 1/5), ×2, 30 cm⁻¹, 4.4 km/s, 5.0 ps, 4.1%; branch 3 at q = (0, 1/9, 1/5), ×4, 35 cm⁻¹, 3.7 km/s, 3.8 ps, 3.9%; branch 3 at q = (1/9, 0, 0), ×2, 25 cm⁻¹, 3.8 km/s, 4.0 ps, 2.8%; branch 3 at q = (0, 1/9, 0), ×2, 14 cm⁻¹, 2.2 km/s, 14 ps, 2.7%; branch 1 at q = (1/9, 1/9, −1/5), ×4, 8 cm⁻¹, 2.0 km/s, 6.2 ps, 2.0%; branch 3 at q = (1/9, 1/9, 0), ×4, 29 cm⁻¹, 3.3 km/s, 2.3 ps, 1.9%; branch 2 at q = (0, 0, 1/5), ×2, 15 cm⁻¹, 2.1 km/s, 9.3 ps, 1.9%; branch 1 at q = (0, 1/9, 1/5), ×4, 11 cm⁻¹, 2.0 km/s, 5.9 ps, 1.8%. The modes nearest Γ also stand for the longer waves that the mesh misses, so their shares, and those of the lowest frequencies, depend on the mesh. The four-phonon rates are sampled at random, so the lifetime and share of a mode that is scattered mostly that way can be far off.", "It would be 23% higher without four-phonon scattering, the same with one isotope of each element, and the same by relaxation times, which treat every collision as resisting the flow. Tunnelling between modes gives 66% of it, or 0.54 W/(m K), which is left out of the shares of the heat above. Our own correction for the longest sound waves, which phono3py's mesh samples poorly, gives 5% of the conductivity. In grains of 100 nm, whose walls scatter every phonon, it is 0.80 W/(m K), or 98% as much. That includes 0.54 W/(m K) of tunnelling, which was calculated again with the walls' scattering added to the modes' widths. Of the heat in those grains, tunnelling aside, half is carried below 36 cm⁻¹ and nine tenths below 302, and the lowest three branches carry 55%. With tunnelling, the conductivity within such a grain is 0.78 W/(m K) along a, 0.58 along b and 0.95 along c. Tunnelling isn't calculated again for the mean values without four-phonon scattering and with one isotope of each element, but is held at 0.54 W/(m K).", "By the fitted force constants, the lowest optical mode at Γ is 44 cm⁻¹, moving the atoms mostly along a, with 44% of its kinetic energy on Ge, 40% on F (22% on F3 and 18% on F2) and 16% on Mn; and the lowest mode of the waves that double the cell, at q = (0, 0, 1/2), is 24 cm⁻¹, moving the atoms mostly along a, with 48% of its kinetic energy on Ge, 37% on F (15% on F3 and 14% on F2) and 15% on Mn. Under 40 cm⁻¹ the fit can be off by tens of cm⁻¹, and can hide a weak instability. A mode can be low because its atoms are heavy, so these shares needn't show which atom is held most loosely.", "At 600 K its phonons are strongly damped. Heat then also shifts their frequencies, which is left out, and can change the value by a third or more.", "A separate calculation of its harmonic spectrum, by frozen waves, found no imaginary mode at its own wavevectors.", "The remaining notes are on the crystal's structure and ground state.", "The crystal's relaxation moved far from the starting structure."]}, "run_times": {"this_property": ["Drawing of randomly displaced supercells: 2 s on 4 vCPUs (AMD EPYC).", "r²SCAN+U single point, 82 runs (spin-polarised): from 11 s (54 atoms, 4 k-points) to 40 s (90 atoms, 6 k-points) on 16 vCPUs (AMD EPYC), summing to 27 min.", "PBEsol+U single point (18 atoms, 36 k-points, spin-polarised): 15 s on 4 vCPUs (AMD EPYC).", "PBEsol+U single point (18 atoms, 126 k-points, spin-polarised): 19 s on 16 vCPUs (AMD EPYC).", "PBEsol+U relaxation (18 atoms, 36 k-points, spin-polarised, 9 steps): 19 s on 16 vCPUs (AMD EPYC).", "PBEsol+U single point with band energies, 3 runs (18 atoms, 126 k-points, spin-polarised): from 18 s (bands at 30 k-points) to 29 s (bands at 140 k-points) on 16 vCPUs (AMD EPYC), summing to 66 s.", "PBEsol+U DFPT permittivity and Born charges with their ground state (18 atoms, 36 k-points, further k-points of its own for the field's response, spin-polarised): 39 s on 16 vCPUs (AMD EPYC).", "phono3py and FourPhonon, phonon Boltzmann transport with three-phonon scattering and randomly sampled four-phonon processes, after a fit of force constants to given forces (18 atoms, 405 three-phonon q-points): 7.2 min on 16 vCPUs (AMD EPYC).", "Together these used 9.9 vCPU-hours."]}}